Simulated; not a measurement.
{"molecule": "Ti(NMe2)2", "what": "How bis(dimethylamido)titanium ionises, takes up an electron and breaks into ions, in the gas", "formula": "C4H12N2Ti", "ligands": {"NMe2": "dimethylamido"}, "about": "Each species is calculated as one molecule in vacuum, in its lowest form found. Molecules are chosen to fill series, and some have never been made.", "series": ["The ions of M(NMe2)2, in the gas", "The ions of Ti(NMe2)X, in the gas", "The ions of TiX2, in the gas", "The ions of TiCp₂₋ₙ(NMe2)ₙ, in the gas", "The ions of TiFₙ(NMe2)2, in the gas", "The ions of TiF₂₋ₙ(NMe2)ₙ, in the gas", "The ions of TiClₙ(NMe2)2, in the gas", "The ions of TiCl₂₋ₙ(NMe2)ₙ, in the gas", "The ions of Ti(NH2)ₙ(NMe2)2, in the gas", "The ions of Ti(NH2)₂₋ₙ(NMe2)ₙ, in the gas", "The ions of Ti(NMe2)ₙ, in the gas", "The ions of Ti(NMe2)2(OH)ₙ, in the gas", "The ions of Ti(NMe2)₂₋ₙ(OH)ₙ, in the gas", "Ions by the loss of NMe2 from M(NMe2)2, in the gas", "Ions by the loss of NMe2 from Ti(NMe2)X, in the gas", "Ions by the loss of X from Ti(NMe2)X, in the gas", "Ions by the loss of X from TiX2, in the gas", "Ions by the loss of NMe2 from TiFₙ(NMe2)2, in the gas", "Ions by the loss of NMe2 from TiClₙ(NMe2)2, in the gas", "Ions by the loss of NMe2 from Ti(NH2)ₙ(NMe2)2, in the gas", "Ions by the loss of NMe2 from Ti(NMe2)ₙ, in the gas", "Ions by the loss of NMe2 from Ti(NMe2)2(OH)ₙ, in the gas"], "method": {"program": "PySCF 2.15.1, with density fitting. Our own code converges most of its orbitals, by direct minimisation, moves the atoms, and does some of its sums in a faster order.", "structures": "Relaxed in ωB97X-D3(BJ) and def2-TZVP (def2-SVP on C and H past 12 atoms), with core potentials beyond Kr, and with diffuse s and p functions for an anion. Differences of its forces gave the harmonic vibrations. Hirshfeld's charges and spins rest on spherical, spin-restricted Hartree–Fock atoms in their ground configurations, with fractional fillings.", "search": "A neutral's shapes, conformers and spins were searched with the learned potential OrbMol-v2, and then with DFT. Each ion was relaxed in its likely spins, first in def2-SVP, from the neutral's structure, from forms that the potential proposed and, with up to 8 atoms, from stretched and bent ones. NMe2⁺ also started with a hydrogen moved on to the radical's N, O or S. An ion is given in the lowest form that any start reached, even if its bonds changed. Other isomers weren't searched for, and may lie lower.", "energies": "Differences of single points on those structures, with all electrons and scalar relativity (X2C), in x2c-TZVPPall with diffuse s, p and d functions (on H, x2c-TZVPall with a diffuse s). Each electronic state is the lowest found in ωB97X-D3(BJ), and the other methods start from it. Open shells are unrestricted, and so is a singlet where that was found to lower it. The main method is ωB97M-V, whose VV10 term is added after convergence, and B2GP-PLYP is a double hybrid. Each species has the spin that is lowest in ωB97M-V, unless all three other functionals put another lower. PBE0, and r²SCAN more so, tend to spread a hole or an extra electron too widely, which makes such ions too stable. An anion counts only if it holds its electron, in ωB97M-V and at its own structure, since the energy of one that doesn't depends on the basis.", "CCSD(T)": "On BHandHLYP's determinant of the same state, in x2c-QZVPPall with diffuse s to f functions (on H, x2c-TZVPPall with diffuse s and p). The empty orbitals are cut to the natural ones with fillings over about 10⁻⁴, and MP2 adds the rest. The valence is correlated, with the outer core of groups 1 to 12 and the filled d shell of groups 13 and 14. It isn't extrapolated to a complete basis.", "shared_terms": "Every method's value includes the same spin–orbit shift, from two-component X2C with Boettger's screening, in a split-valence basis, with 30% exact and 70% non-collinear Slater exchange, whose spin part is scaled where a transition metal's spin would otherwise change. In tests that scaling itself lowered a state by up to 0.14 eV (2% of an ionisation energy), and which states had it isn't recorded. The shift can also miss much of a degenerate level's lowering, which matters most in small radicals of heavy metals. Adiabatic values and thresholds are for 0 K, with the same unscaled zero-point energies. Vertical ones have none. An affinity is positive where the anion lies below the neutral.", "neutrals_whose_search_was_refined_in_PBE0-D3(BJ)_in_dft": ["Ti(NMe2)2", "Ti(NMe2)", "NMe2"]}, "checks_against_measurements": ["On 24 measured vertical ionisation energies of transition metals' compounds (d⁰ and d¹⁰ halides and oxides, metallocenes and two carbonyls), ωB97M-V is off by a mean of 0.22 eV (2.3%), which passes the limit of 5% that was set beforehand, as do its trends. It had no case like this one, so this counts as unchecked.", "On 23 measured adiabatic ionisation energies of transition metals' compounds (small oxides, carbonyls, Cp compounds and three monofluorides), ωB97M-V is off by a mean of 0.22 eV (2.9%), which passes the limit of 5% that was set beforehand, as do its trends. It had no case like this one, so this counts as unchecked.", "On 36 measured adiabatic electron affinities of transition metals' compounds (mostly oxides and carbonyls, with only two halides), ωB97M-V is off by a mean of 0.20 eV (9.8%), which passes the limit of 12% that was set beforehand, as do its trends. It had no case like this one, so this counts as unchecked.", "On 14 measured vertical detachment energies (two thirds of them of metal halides' closed-shell anions), ωB97M-V is off by a mean of 0.13 eV (2.7%), but that is too few to judge. It gave no value for 1 more. Its mean signed error is -2.0%, and its largest is 0.22 eV. Its differences between related molecules are 17% off, and 5 of the 5 that are clearly not zero have the right sign. The other methods' mean errors are PBE0-D3(BJ) 11.1% on 14, r²SCAN-D4 15.0% on 14, B2GP-PLYP-D3(BJ) 5.4% on 14, CCSD(T) 1.2% on 14.", "On 16 measured thresholds of dissociative ionisation (of halomethanes, three hydrides and three carbonyls), ωB97M-V is off by a mean of 0.25 eV (2.1%), which passes the limit of 3% that was set beforehand, as do its trends. It had no case like this one, so this counts as unchecked.", "Vertical affinities and the other thresholds have no check of their own."], "check_of_the_search": "120 of these molecules, of up to 25 atoms, were drawn at random and calculated again from other starts, with twice the search. Of 63 main-group ones, 59 kept their ionisation energies and adiabatic affinity within 0.05 eV (about 0.5% of an ionisation energy), and in 1 a value changed by over 0.2 eV or only one search found the ion. Of 57 with a transition metal, 54 kept their ionisation energies and adiabatic affinity within 0.05 eV (about 0.5% of an ionisation energy), and in none a value changed by over 0.2 eV or only one search found the ion.", "check_in_a_second_code": "Psi4 1.11 repeated ωB97M-V's single points for 56 small molecules drawn at random, from its own first guess and with no search for the electronic state. Of 99 adiabatic ionisation energies and affinities, 88 agree within 0.02 eV (about 0.2% of an ionisation energy, or 1% of an affinity), and 9 differ by over 0.1 eV. In 8 of those Psi4's total energies are the higher, as they would be if it stopped in a higher state. The median difference is 0.3 meV. ", "doubts": ["Some of these results are doubtful; see the notes after them."], "ionisation": {"vertical_ionisation_energy": {"eV": {"ωB97M-V": 5.8, "PBE0-D3(BJ)": 5.82, "r²SCAN-D4": 5.83, "B2GP-PLYP-D3(BJ)": 5.73, "CCSD(T)": 5.82}, "agreement": "They agree on its sign, and span 0.10 eV (2% of ωB97M-V's).", "of_which_eV": {"spin–orbit": 0.0}}, "adiabatic_ionisation_energy": {"eV": {"ωB97M-V": 5.7, "PBE0-D3(BJ)": 5.73, "r²SCAN-D4": 5.77, "B2GP-PLYP-D3(BJ)": 5.66, "CCSD(T)": 5.75}, "agreement": "They agree on its sign, and span 0.11 eV (2% of ωB97M-V's).", "of_which_eV": {"zero-point": 0.03, "spin–orbit": 0.0}}, "the_ion's_relaxation_from_the_neutral's_structure_in_ωB97M-V_eV": -0.13, "the_orbital_that_is_emptied_in_ωB97M-V": {"percent_on": {"Ti 3d": 50, "Ti 4s": 44}, "rms_radius_Å": 1.7, "without_that_electron_it_is_a": "doublet"}}, "attachment": {"vertical_electron_affinity": {"eV": {"ωB97M-V": 0.27, "PBE0-D3(BJ)": 0.18, "r²SCAN-D4": 0.15, "B2GP-PLYP-D3(BJ)": 0.09, "CCSD(T)": 0.34}, "agreement": "They agree on its sign, and span 0.25 eV (93% of ωB97M-V's).", "of_which_eV": {"spin–orbit": 0.0}}, "adiabatic_electron_affinity": {"eV": {"ωB97M-V": 0.4, "PBE0-D3(BJ)": 0.25, "r²SCAN-D4": 0.19, "B2GP-PLYP-D3(BJ)": 0.18, "CCSD(T)": 0.44}, "agreement": "They agree on its sign, and span 0.26 eV (65% of ωB97M-V's).", "of_which_eV": {"zero-point": 0.04, "spin–orbit": 0.0}}, "anion's_vertical_detachment_energy": {"eV": {"ωB97M-V": 0.39, "PBE0-D3(BJ)": 0.28, "r²SCAN-D4": 0.23, "B2GP-PLYP-D3(BJ)": 0.21, "CCSD(T)": 0.47}, "agreement": "They agree on its sign, and span 0.26 eV (67% of ωB97M-V's).", "of_which_eV": {"spin–orbit": 0.0}}, "the_ion's_relaxation_from_the_neutral's_structure_in_ωB97M-V_eV": -0.08, "the_extra_electron's_orbital_in_the_relaxed_anion_in_ωB97M-V": {"percent_on": {"Ti 4s": 54, "Ti 3d": 21, "beyond the free atoms' filled and partly filled shells": 21}, "rms_radius_Å": 2.8, "without_that_electron_it_is_a": "triplet"}}, "breaking": {"a_threshold_is": "The least energy that an electron has to bring, for two parts at rest in their lowest forms. An ion can appear later than that, since no barrier or rate of breaking is calculated, and attachment happens only at the molecule's resonances, which aren't calculated either. A negative threshold means that the step gives out energy. To break a bond into neutrals or an ion pair, an electron usually has to excite the molecule first, which can take several eV more than the energy given. Only the breaks that are listed were calculated, and another, such as one within a ligand or the loss of H2 or HX, may need less.", "breaks": [{"parts": [{"species": "Ti(NMe2)", "name": "(dimethylamido)titanium", "spins": {"Ti(NMe2)": "quartet", "Ti(NMe2)⁺": "triplet", "Ti(NMe2)⁻": "triplet"}, "in_ωB97M-V_eV": {"adiabatic ionisation energy": 5.81, "adiabatic electron affinity": 0.77}}, {"species": "NMe2", "name": "dimethylaminyl radical", "spins": {"NMe2": "doublet", "NMe2⁺": "singlet", "NMe2⁻": "singlet"}, "in_ωB97M-V_eV": {"adiabatic ionisation energy, to NMe2⁺ (rearranged)": 5.76, "adiabatic electron affinity": 0.47}, "notes": ["NMe2⁺ has 1 stretched or broken C–H bond (1.97 Å) and 1 new N–H contact at a bonding distance (1.02 Å).", "In the search's def2-SVP, the lowest form with the neutral's bonds is a triplet 3.2 eV higher, which may not be a minimum."]}], "thresholds": [{"bond dissociation energy at 0 K": "Ti(NMe2)2 → Ti(NMe2) + NMe2", "eV": {"ωB97M-V": 3.46, "PBE0-D3(BJ)": 3.43, "r²SCAN-D4": 3.48, "B2GP-PLYP-D3(BJ)": 3.62, "CCSD(T)": 3.8}, "agreement": "They agree on its sign, and span 0.37 eV (11% of ωB97M-V's).", "of_which_eV": {"zero-point": -0.11, "spin–orbit": 0.0}}, {"dissociative ionisation": "e⁻ + Ti(NMe2)2 → Ti(NMe2)⁺ + NMe2 + 2 e⁻", "eV": {"ωB97M-V": 9.26, "PBE0-D3(BJ)": 9.32, "r²SCAN-D4": 9.34, "B2GP-PLYP-D3(BJ)": 9.51, "CCSD(T)": 9.72}, "agreement": "They agree on its sign, and span 0.46 eV (5% of ωB97M-V's).", "of_which_eV": {"zero-point": -0.09, "spin–orbit": 0.0}, "dissociation_energy_of_Ti(NMe2)2⁺_into_these_in_ωB97M-V_eV": 3.56}, {"dissociative ionisation": "e⁻ + Ti(NMe2)2 → Ti(NMe2) + NMe2⁺ (rearranged) + 2 e⁻", "eV": {"ωB97M-V": 9.21, "PBE0-D3(BJ)": 9.32, "r²SCAN-D4": 9.47, "B2GP-PLYP-D3(BJ)": 9.35, "CCSD(T)": 9.54}, "agreement": "They agree on its sign, and span 0.33 eV (4% of ωB97M-V's).", "of_which_eV": {"zero-point": 0.04, "spin–orbit": 0.0}, "dissociation_energy_of_Ti(NMe2)2⁺_into_these_in_ωB97M-V_eV": 3.51}, {"dissociative attachment": "e⁻ + Ti(NMe2)2 → Ti(NMe2)⁻ + NMe2", "eV": {"ωB97M-V": 2.69, "PBE0-D3(BJ)": 2.86, "r²SCAN-D4": 3.0, "B2GP-PLYP-D3(BJ)": 2.93, "CCSD(T)": 2.94}, "agreement": "They agree on its sign, and span 0.31 eV (12% of ωB97M-V's).", "of_which_eV": {"zero-point": -0.13, "spin–orbit": 0.0}, "dissociation_energy_of_Ti(NMe2)2⁻_into_these_in_ωB97M-V_eV": 3.08}, {"dissociative attachment": "e⁻ + Ti(NMe2)2 → Ti(NMe2) + NMe2⁻", "eV": {"ωB97M-V": 2.99, "PBE0-D3(BJ)": 3.03, "r²SCAN-D4": 3.08, "B2GP-PLYP-D3(BJ)": 3.16, "CCSD(T)": 3.29}, "agreement": "They agree on its sign, and span 0.30 eV (10% of ωB97M-V's).", "of_which_eV": {"zero-point": -0.18, "spin–orbit": 0.0}, "dissociation_energy_of_Ti(NMe2)2⁻_into_these_in_ωB97M-V_eV": 3.38}, {"ion pair": "e⁻ + Ti(NMe2)2 → Ti(NMe2)⁻ + NMe2⁺ (rearranged) + e⁻", "eV": {"ωB97M-V": 8.44, "PBE0-D3(BJ)": 8.75, "r²SCAN-D4": 8.99, "B2GP-PLYP-D3(BJ)": 8.67, "CCSD(T)": 8.67}, "agreement": "They agree on its sign, and span 0.55 eV (7% of ωB97M-V's).", "of_which_eV": {"zero-point": 0.02, "spin–orbit": 0.0}}]}], "notes": ["In ωB97M-V the lowest dissociative ionisation here is e⁻ + Ti(NMe2)2 → Ti(NMe2) + NMe2⁺ (rearranged) + 2 e⁻, at 9.21 eV. Another is lower in r²SCAN-D4.", "Of the thresholds given, the lowest whose ion keeps its own bonds is e⁻ + Ti(NMe2)2 → Ti(NMe2)⁺ + NMe2 + 2 e⁻, at 9.26 eV.", "In ωB97M-V the lowest dissociative attachment here is e⁻ + Ti(NMe2)2 → Ti(NMe2)⁻ + NMe2, at 2.69 eV. It's the lowest in the other methods too."]}, "structures": [{"species": "Ti(NMe2)2", "spin": "triplet", "⟨S²⟩_in_ωB97M-V": 2.01, "spins_relaxed": ["singlet", "triplet"], "electronic_energies_of_other_low_spins_over_this_one_eV": {"singlet": {"ωB97M-V": 0.26, "PBE0-D3(BJ)": 0.34, "r²SCAN-D4": 0.31, "B2GP-PLYP-D3(BJ)": 0.38, "note": "This is a mixture of spins (⟨S²⟩ is 0.91 in ωB97M-V), so the pure singlet's gap may differ much. It's probably about twice as large."}}, "in_ωB97X-D3(BJ)": {"parts": [{"part": "Ti", "count": 1, "Hirshfeld_charge_e": 0.33, "Hirshfeld_spin": 1.9}, {"part": "NMe2", "count": 2, "distances_Å": {"Ti–N": 1.904}, "Hirshfeld_charge_e": -0.17, "Hirshfeld_spin": 0.05}], "angles_degrees": {"N–Ti–N": [129]}, "zero_point_energy_eV": 4.431, "atoms_Å": "Ti 0.000 0.000 0.000; C 0.010 -3.098 0.409; N -0.046 -1.872 -0.345; C -0.177 -2.064 -1.774; H 0.112 -2.874 1.483; H -0.905 -3.709 0.277; H 0.873 -3.729 0.113; H 0.677 -2.617 -2.215; H -0.215 -1.082 -2.295; H -1.107 -2.600 -2.053; C 0.144 2.335 1.400; N 0.153 0.912 1.665; C 0.271 0.574 3.060; H 0.047 2.526 0.309; H 1.078 2.839 1.722; H -0.706 2.858 1.884; H -0.569 0.980 3.659; H 0.272 -0.521 3.183; H 1.210 0.964 3.504"}}, {"species": "Ti(NMe2)2⁺", "spin": "doublet", "⟨S²⟩_in_ωB97M-V": 0.76, "spins_relaxed": ["doublet", "quartet"], "starts_relaxed": {"by the learned potential": 26, "by DFT": 3}, "in_ωB97X-D3(BJ)": {"parts": [{"part": "Ti", "count": 1, "Hirshfeld_charge_e": 0.8, "Hirshfeld_spin": 1.02}, {"part": "NMe2", "count": 2, "distances_Å": {"Ti–N": 1.837}, "Hirshfeld_charge_e": 0.1, "Hirshfeld_spin": -0.01}], "angles_degrees": {"N–Ti–N": [130]}, "zero_point_energy_eV": 4.463, "atoms_Å": "Ti 0.000 0.000 0.000; C 0.034 -3.044 0.421; N -0.028 -1.806 -0.336; C -0.156 -1.938 -1.781; H 0.126 -2.820 1.494; H -0.877 -3.645 0.268; H 0.906 -3.647 0.116; H 0.707 -2.455 -2.234; H -0.198 -0.924 -2.257; H -1.084 -2.455 -2.077; C 0.146 2.308 1.270; N 0.158 0.889 1.600; C 0.282 0.555 3.008; H 0.044 2.443 0.163; H 1.084 2.814 1.557; H -0.706 2.839 1.726; H -0.557 0.976 3.588; H 0.277 -0.538 3.134; H 1.225 0.948 3.423"}}, {"species": "Ti(NMe2)2⁻", "spin": "doublet", "⟨S²⟩_in_ωB97M-V": 0.9, "spins_relaxed": ["doublet", "quartet"], "electronic_energies_of_other_low_spins_over_this_one_eV": {"quartet": {"ωB97M-V": 0.38, "PBE0-D3(BJ)": 0.24, "r²SCAN-D4": 0.2, "B2GP-PLYP-D3(BJ)": 0.32}}, "starts_relaxed": {"by the learned potential": 44, "by DFT": 4}, "in_ωB97X-D3(BJ)": {"parts": [{"part": "Ti", "count": 1, "Hirshfeld_charge_e": -0.18, "Hirshfeld_spin": 1.08}, {"part": "NMe2", "count": 2, "distances_Å": {"Ti–N": 1.96}, "Hirshfeld_charge_e": -0.41, "Hirshfeld_spin": -0.04}], "angles_degrees": {"N–Ti–N": [128]}, "zero_point_energy_eV": 4.388, "atoms_Å": "Ti 0.000 0.000 0.000; C -1.735 0.484 2.310; N -0.800 1.110 1.404; C -0.611 2.502 1.704; H -1.863 -0.585 2.060; H -2.745 0.952 2.269; H -1.395 0.532 3.370; H -0.214 2.667 2.732; H -1.558 3.086 1.633; H 0.106 2.955 0.999; C 1.893 1.812 -1.628; N 1.290 0.532 -1.377; C 1.742 -0.470 -2.314; H 3.004 1.783 -1.548; H 1.658 2.202 -2.645; H 1.532 2.557 -0.899; H 2.843 -0.630 -2.267; H 1.266 -1.445 -2.103; H 1.495 -0.209 -3.369"}}], "notes_on_the_results": {"doubts": ["ωB97M-V is 0.45 eV from CCSD(T) for e⁻ + Ti(NMe2)2 → Ti(NMe2)⁺ + NMe2 + 2 e⁻, so the main value is unsure.", "In the reference determinant of CCSD(T), Ti(NMe2)2⁻ is a mixture of spins (⟨S²⟩ is 1.24, against 0.75 for a pure doublet), which makes CCSD(T) and B2GP-PLYP-D3(BJ) less sure.", "The doublet of Ti(NMe2) lies too close to its quartet to be sure of its spin.", "In B2GP-PLYP-D3(BJ), Ti(NMe2)⁺ slid away from the electronic state that it started in.", "In ωB97M-V, Ti(NMe2)2⁻ at the neutral's structure is a mixture of spins (⟨S²⟩ is 0.92, against 0.75 for a pure doublet), and no energy is corrected for that."]}, "run_times": ["ωB97X-D3(BJ) relaxations of a neutral species, with its vibrations, and its single points in four functionals and with spin–orbit coupling, and its ions at that structure, its Hartree–Fock orbitals and its dipole in small fields, in PySCF (19 atoms): 2,494 s on 8 vCPUs (AMD EPYC).", "CCSD(T) in a quadruple-zeta basis, in PySCF, 6 runs (19 atoms): 5,894 to 13,172 s each on 32 vCPUs (AMD EPYC, Intel Xeon).", "search over the ions' shapes, conformers and spins, with the learned potential OrbMol-v2, 3 runs (9 to 19 atoms): 34 to 78 s each on 4 vCPUs (AMD EPYC, Intel Xeon).", "ωB97X-D3(BJ) relaxations of a cation, with its vibrations, and its single points in four functionals and with spin–orbit coupling, in PySCF (19 atoms): 992 s on 8 vCPUs (AMD EPYC).", "ωB97X-D3(BJ) relaxations of an anion, with its vibrations, and its single points in four functionals and with spin–orbit coupling, in PySCF (19 atoms): 2,340 s on 8 vCPUs (AMD EPYC).", "ωB97X-D3(BJ) relaxations of a neutral species, with its vibrations, and its single points in four functionals and with spin–orbit coupling, and its ions at that structure, its Hartree–Fock orbitals and its dipole in small fields, in PySCF, 2 runs (9 to 10 atoms): 333 to 1,834 s each on 4 vCPUs (AMD EPYC).", "CCSD(T) in a quadruple-zeta basis, in PySCF, 6 runs (10 atoms): 525 to 1,164 s each on 8 vCPUs (AMD EPYC, Intel Xeon).", "ωB97X-D3(BJ) relaxations of a cation, with its vibrations, and its single points in four functionals and with spin–orbit coupling, in PySCF, 2 runs (9 to 10 atoms): 185 to 1,402 s each on 4 vCPUs (AMD EPYC, Intel Xeon).", "ωB97X-D3(BJ) relaxations of an anion, with its vibrations, and its single points in four functionals and with spin–orbit coupling, in PySCF, 2 runs (9 to 10 atoms): 236 to 1,505 s each on 4 vCPUs (AMD EPYC).", "CCSD(T) in a quadruple-zeta basis, in PySCF, 3 runs (9 atoms): 47 to 250 s each on 4 vCPUs (AMD EPYC, Intel Xeon)."]}